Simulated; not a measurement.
{"formula": "Sr2Nb2O7", "space_group": "Cmc2_1", "property": "thermal expansion", "method": {"name": "harmonic phonons by finite displacements in r²SCAN", "program": "Our DFT code for the forces and phonopy 4.13 for the interpolation, with our own scripts for the force constants and sums", "known_error": "In our tests of r²SCAN, 11 of 136 crystals with a measured structure had an imaginary mode, and in 7 crystals whose lowest mode was at 20i to 73i cm⁻¹, VASP's lay within 9 cm⁻¹ of it."}, "notes": ["Wavevectors q are in the reciprocal axes of the conventional cell.", "The remaining notes are on the crystal's structure and ground state.", "In a wide-gap oxide of Ti, V, Nb, Ta, Mo or W, the gap in r²SCAN is typically 0 to 15% below the measured edge of absorption, by our tests."], "values": {"mean_linear_expansion_at_300_K_1e-6_per_K": null}, "structure": {"cell": {"a": 3.961, "b": 26.878, "c": 5.736}, "sites": [["Sr", "4a", 0, 0.0515, 0], ["Sr", "4a", 0, 0.2078, 0.4339], ["Nb", "4a", 0, 0.3383, 0.4677], ["Nb", "4a", 0, 0.4418, 0.9989], ["O", "4a", 0, 0.0486, 0.5266], ["O", "4a", 0, 0.1508, 0.0029], ["O", "4a", 0, 0.2855, 0.6798], ["O", "4a", 0, 0.3001, 0.2057], ["O", "4a", 0, 0.3895, 0.7949], ["O", "4a", 0, 0.4073, 0.3028], ["O", "4a", 0, 0.4923, 0.7522]], "relaxed_in": "r²SCAN", "starting_structure": "a measured one from the Crystallography Open Database"}, "ground_state": {"method": "r²SCAN", "program": "our DFT code", "energy_above_hull_meV_per_atom": 0, "magnetic_order": "none"}, "notes_on_the_results": {"notes": ["No expansion was calculated, since the quasi-harmonic approximation needs every phonon to be real.", "There are imaginary modes at 1 of the 6 wavevectors that were calculated. The lowest calculated mode is 53i cm⁻¹ at q = (1/2, 1/2, 0). It has 77% of its kinetic energy on O and 22% on Sr. O moves furthest. So the crystal would distort at 0 K, unless zero-point motion prevents it. Heat can make such a structure stable, which harmonic phonons can't show."]}, "run_times": {"this_property": ["Our DFT code, r²SCAN single point (22 atoms, 120 k-points): 51 s on 4 vCPUs (AMD EPYC).", "Our DFT code, r²SCAN single point, 176 runs: from 14 s (22 atoms, 120 k-points) to 53 s (44 atoms, 60 k-points) on 16 vCPUs, summing to 1.8 h.", "Our DFT code, r²SCAN DFPT permittivity and Born charges with their ground state (22 atoms, 40 k-points, further k-points of its own for the field's response): 29 s on 16 vCPUs (AMD EPYC).", "phonopy, phonon spectrum and thermal properties from given force constants (22 atoms): 6 s on 4 vCPUs (AMD EPYC).", "phonopy, phonon density of states from given force constants (22 atoms): 6 s on 4 vCPUs (Intel Xeon).", "Together these used 29 vCPU-hours."]}}